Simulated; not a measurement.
{"formula": "C2H6Cl3O2Ta", "space_group": "P-1", "property": "refractive index and optical absorption", "method": {"name": "r²SCAN+rVV10 by independent particles, moved to HSE06's gap, without excitons, local fields, phonons or spin–orbit coupling", "program": "dft", "known_error": "In our tests on three crystals of molecules or rare-gas atoms the refractive index was 6 to 9% too high, partly because their relaxed cells are denser than the measured ones."}, "notes": ["The onsets rest on HSE06's gap, which is too narrow in such crystals, and leave out excitons, which lower a real edge and so take back much of that error, or reverse it. In our two tests, that gap lay 0.3 and 0.4 eV above the measured edge of absorption.", "Coordinates of k are in the reciprocal axes of the conventional cell.", "The remaining notes are on the crystal's structure and ground state.", "In a crystal of molecules, the gap in r²SCAN+rVV10 was typically 35 to 45% narrower than by G₀W₀ in our tests."], "values": {"refractive_index_at_long_wavelengths": 1.82, "electronic_permittivity": 3.3, "refractive_index_at_589_nm": 1.86, "refractive_index_at_589_nm_by_polarisation": {"at 23° from b": 1.79, "at 10° from c": 1.86, "at 15° from a": 1.93}, "birefringence_at_long_wavelengths": 0.115, "birefringence_at_589_nm": 0.135, "abbe_number": 24, "onset_of_direct_absorption_at_1_per_μm_eV": 4.49, "onset_above_band_gap_eV": 0.06, "onset_of_direct_absorption_at_10_per_μm_eV": 4.58, "direct_absorption_at_589_nm_per_μm": 0, "efficiency_of_an_ideal_solar_cell_0.5_μm_thick_by_direct_absorption_percent": 0.0}, "structure": {"cell": {"a": 8.13, "b": 8.972, "c": 10.435, "alpha": 76.77, "beta": 89.62, "gamma": 84.45}, "sites": [["Ta", "2i", 0.0462, 0.3034, 0.0297], ["Ta", "2i", 0.4422, 0.6938, 0.4482], ["H", "2i", 0.0399, 0.4033, 0.3166], ["H", "2i", 0.0049, 0.8769, 0.6253], ["H", "2i", 0.0881, 0.9612, 0.3185], ["H", "2i", 0.1, 0.4277, 0.7268], ["H", "2i", 0.1641, 0.6079, 0.7418], ["H", "2i", 0.2148, 0.0947, 0.3628], ["H", "2i", 0.3254, 0.4051, 0.2823], ["H", "2i", 0.3983, 0.0785, 0.8331], ["H", "2i", 0.3837, 0.5894, 0.2016], ["H", "2i", 0.4067, 0.9136, 0.0897], ["H", "2i", 0.4278, 0.0526, 0.1854], ["H", "2i", 0.4745, 0.5777, 0.7881], ["C", "2i", 0.0606, 0.5376, 0.7499], ["C", "2i", 0.0969, 0.0815, 0.3191], ["C", "2i", 0.4275, 0.477, 0.2618], ["C", "2i", 0.4673, 0.9362, 0.1754], ["O", "2i", 0.0012, 0.5116, 0.8839], ["O", "2i", 0.0862, 0.1687, 0.188], ["O", "2i", 0.4206, 0.8305, 0.2888], ["O", "2i", 0.4926, 0.494, 0.3861], ["Cl", "2i", 0.0631, 0.1521, 0.875], ["Cl", "2i", 0.162, 0.6475, 0.448], ["Cl", "2i", 0.24, 0.7254, 0.9568], ["Cl", "2i", 0.2756, 0.2644, 0.5512], ["Cl", "2i", 0.3284, 0.339, -0.0009], ["Cl", "2i", 0.3819, 0.85, 0.5966]], "relaxed_in": "r²SCAN+rVV10", "starting_structure": "a measured one from the Crystallography Open Database"}, "ground_state": {"method": "r²SCAN+rVV10", "program": "dft", "energy_above_hull_meV_per_atom": 103, "magnetic_order": "none"}, "notes_on_the_results": {"notes": ["Every transition is moved up by 0.91 eV, which makes the least direct gap 4.49 eV, as in HSE06. The band gap in HSE06 is 4.43 eV, and without phonons nothing is absorbed between the two.", "The transition across r²SCAN+rVV10's least direct gap, at a point near k = (0.47, 0.33, 0.31), is weak: its Kane energy 2|p|²/m is 0.05 eV, as a mean over polarisations. That is summed over the 2 transitions within about 0.03 eV of the lowest. The first transition at that point whose mean Kane energy is 1 eV or more lies 1.22 eV higher. But absorption is strong just above that gap, so the transition across the least direct gap doesn't describe the edge.", "Some polarisation reaches 1 per μm at 4.49 eV, and at 4.74 eV all of them do, a spread of 0.25 eV. The first polarisation lies at 36° from c and the last at 52° from b, 88° apart.", "Up to 11 eV, the mean ε₂, smoothed by 0.1 eV, has 5 peaks, of which the lowest in energy and the most prominent are 2.6 at 4.8 eV, 3.1 at 5.3 eV, 3.2 at 6.2 eV and 3.1 at 10.3 eV."]}, "run_times": {"this_property": ["HSE06 single point with band energies (56 atoms, 8 k-points, bands at 6 k-points): 39 s on 32 vCPUs (Intel Xeon).", "r²SCAN+rVV10 single point with independent-particle optics (56 atoms, 32 k-points, 300 bands, k·p interpolation between the k-points): 1.8 min on 16 vCPUs (Intel Xeon).", "r²SCAN+rVV10 single point with independent-particle optics (56 atoms, 32 k-points, 1 k-point for the optics, 114 empty bands): 90 s on 16 vCPUs (Intel Xeon).", "Together these used 74 vCPU-minutes."]}}